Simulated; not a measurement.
{"material": "amorphous Y₂O₃ on monolayer WS₂", "family": "amorphous insulators on monolayer channels", "design": {"channel": "WS2", "host": "Y", "guest": null, "share": 0.5, "nitrogen": 0}, "what": "one periodic stack of amorphous Y₂O₃ and monolayer WS₂, with two interfaces", "formula": "W12Y44H8O70S24", "method": "A stack is periodic, with one perfect trigonal prismatic sheet of 12 formula units between the two faces of a film of the insulator. The film was melted and quenched alone by the learned potential PET-MAD, with every mass set to 25 u, and four hydrogens on each face, which extra anions balance (two H₂O in an oxide). Restraints kept it within 21 Å, the anions apart, and each hydrogen on an anion near its face. That potential, with D3's dispersion, laid the sheet on the film and set the stack's height. Then r²SCAN+rVV10 relaxed its atoms for up to about eight steps at Γ, and r²SCAN at one other k-point lined up the sheet and the film's middle by the potentials at their atoms. The insulator's edges are medians over 6 cells of the glass alone, which PET-MAD quenched and r²SCAN relaxed. They are from PBE0 with 1/ε∞ of exact exchange, in one snapshot of PET-MAD's zero-point and 300 K vibrations. The sheet is cut from the 2H crystal, as r²SCAN+rVV10 relaxes that. Its edges are the free sheet's in HSE06, each moved as spin–orbit coupling moves r²SCAN's. The code is our DFT code, but for the crystal, the spin–orbit shifts and the glass's ε∞, which are VASP's.", "check_against_measurements": {"summary": "This method failed its check, against 20 barriers for holes by photoemission on MoS₂ and WS₂ of one or more layers. A change of insulator was 1.31 eV off (root mean square), where 0.5 was allowed and predicting no change gives 1.28. The values were 1.0 eV off, and the worst, one each of TiO₂ and ZnO, 2.5 eV. Three changes of channel on silica were 0.95 eV off, against 0.57. Six conduction edges by internal photoemission were from 0.4 eV too low to 1.4 eV too high. These figures are from before hydrogen was tethered to the anions in the melt. The channel's gap, which the barrier for electrons subtracts, is unchecked, as are the density, the permittivity and the bonds.", "properties": {}}, "caveats": ["The barriers rest on the dipoles of the film's faces, which the potential and the assumed amount of hydrogen set, and the standard errors leave that out. The potential feels no long-range field, and nothing keeps a film unpolarised. So a stack's barriers are for the film's middle, between faces whose own can differ by 2 eV. An insulator that is grown on a sheet may meet it quite differently, and its screening of the sheet's gap isn't included.", "A stack has a gap if r²SCAN gives it over 0.3 eV at its one k-point. The others are averaged in, and the mean is unsound if they are the majority.", "By our own rule, a cell is partly crystallised if its cations' strongest Bragg peak is over half a perfect crystal's. Glassy ones have 0.15 to 0.4 of it, and some lie between.", "The hybrid's gaps of these glasses can miss those of real films by about 2 eV either way. Silica's is 9.9 eV against a measured 8.9 (Afanas'ev and Stesmans, 2000).", "The quick quench leaves defects in some films, such as molecules of water, or silicon with under four anions."], "caution": "Some of these results are doubtful; see the notes after them.", "against_photoemission": "In this design's mean, the barrier for holes is 1.70 eV below one group's measured value.", "this_stack": {"electron_barrier_ev": 3.092, "hole_barrier_ev": null, "r2scan_gap_at_one_k_point_ev": 1.331}, "mean_of_all_stacks": {"electron_barrier_ev": 3.091, "hole_barrier_ev": null, "percent_with_a_gap": 100.0}, "partly_crystallised": false, "strongest_bragg_peak_of_the_cations": 0.469, "closest_pair_across_without_hydrogen": {"atoms": "S–O", "angstrom": 2.94}, "hydrogens_on_no_anion": 0, "quench_ps": 14.4, "structure_from_learned_potential": {"lattice_angstrom": [[10.97, 0.0, 0.0], [-5.485, 9.5, 0.0], [0.0, 0.0, 24.601]], "sites_fractional": [["W", 0.1828, 0.6607, 0.0641], ["S", 0.8489, 0.3242, 0.9993], ["S", 0.8488, 0.3253, 0.1262], ["W", 0.3488, 0.9935, 0.0642], ["S", 0.0175, 0.6604, 0.9998], ["S", 0.015, 0.6593, 0.1269], ["W", 0.1833, 0.1611, 0.0635], ["S", 0.8505, 0.8266, 0.9986], ["S", 0.8494, 0.8268, 0.1261], ["W", 0.3498, 0.4939, 0.0635], ["S", 0.0185, 0.1608, 0.9991], ["S", 0.0154, 0.1598, 0.1266], ["W", 0.5174, 0.826, 0.0631], ["S", 0.183, 0.4952, 0.0001], ["S", 0.1818, 0.4933, 0.1271], ["W", 0.516, 0.3289, 0.0628], ["S", 0.184, 0.994, 0.9998], ["S", 0.1812, 0.9933, 0.1271], ["W", 0.6832, 0.6604, 0.0624], ["S", 0.3493, 0.3278, 0.9998], ["S", 0.35, 0.3281, 0.1271], ["W", 0.8519, 0.9937, 0.0619], ["S", 0.5153, 0.6594, 0.9993], ["S", 0.5175, 0.6602, 0.1268], ["W", 0.6837, 0.1588, 0.0626], ["S", 0.3507, 0.8279, 0.0008], ["S", 0.3521, 0.8277, 0.1275], ["W", 0.8506, 0.4925, 0.0627], ["S", 0.5149, 0.1606, 0.0013], ["S", 0.5175, 0.163, 0.1254], ["W", 0.0164, 0.8264, 0.0631], ["S", 0.6838, 0.4936, 0.999], ["S", 0.6852, 0.4947, 0.1248], ["W", 0.0161, 0.326, 0.063], ["S", 0.6834, 0.992, 0.999], ["S", 0.6859, 0.9915, 0.1249], ["Y", 0.5618, 0.0152, 0.7289], ["O", 0.8504, 0.403, 0.6138], ["O", 0.7077, 0.3167, 0.335], ["Y", 0.0379, 0.3727, 0.6155], ["Y", 0.1655, 0.828, 0.3611], ["Y", 0.314, 0.3743, 0.6734], ["Y", 0.8492, 0.1121, 0.4754], ["O", 0.7755, 0.9531, 0.5394], ["Y", 0.1926, 0.8159, 0.5194], ["Y", 0.4289, 0.2087, 0.7979], ["O", 0.0821, 0.278, 0.6819], ["Y", 0.0733, 0.1575, 0.8428], ["O", 0.226, 0.1465, 0.6234], ["O", 0.6759, 0.7581, 0.7517], ["O", 0.2163, 0.0652, 0.8343], ["O", 0.6118, 0.9724, 0.4468], ["Y", 0.6721, 0.6423, 0.5956], ["O", 0.972, 0.3511, 0.4588], ["Y", 0.9021, 0.9298, 0.3551], ["O", 0.5139, 0.1491, 0.6084], ["O", 0.2784, 0.8989, 0.4361], ["Y", 0.4915, 0.4561, 0.4318], ["O", 0.6635, 0.0016, 0.8034], ["O", 0.7694, 0.2859, 0.7386], ["Y", 0.828, 0.4963, 0.7847], ["O", 0.0369, 0.9231, 0.5115], ["O", 0.5602, 0.7235, 0.8582], ["Y", 0.1388, 0.2565, 0.3347], ["O", 0.3955, 0.3657, 0.7579], ["Y", 0.1193, 0.5031, 0.8497], ["O", 0.6304, 0.0868, 0.228], ["O", 0.3194, 0.0617, 0.5194], ["Y", 0.2947, 0.9966, 0.6584], ["O", 0.7081, 0.1889, 0.518], ["O", 0.1251, 0.5781, 0.6583], ["O", 0.0585, 0.6021, 0.7848], ["Y", 0.1242, 0.9714, 0.2546], ["O", 0.8633, 0.6294, 0.5554], ["O", 0.7688, 0.0354, 0.3323], ["O", 0.4677, 0.1505, 0.7183], ["O", 0.3717, 0.1005, 0.246], ["O", 0.2662, 0.4563, 0.5893], ["O", 0.5472, 0.0489, 0.893], ["O", 0.3603, 0.8957, 0.783], ["O", 0.738, 0.8319, 0.4212], ["Y", 0.5588, 0.7715, 0.4956], ["Y", 0.8015, 0.5669, 0.2994], ["Y", 0.3299, 0.6851, 0.6076], ["O", 0.3675, 0.362, 0.3495], ["O", 0.4176, 0.8591, 0.5357], ["Y", 0.9763, 0.6506, 0.6353], ["Y", 0.9011, 0.1782, 0.7321], ["Y", 0.5819, 0.8834, 0.3679], ["Y", 0.4245, 0.9039, 0.2574], ["O", 0.1756, 0.8238, 0.6041], ["O", 0.0075, 0.8453, 0.4074], ["Y", 0.3903, 0.2517, 0.564], ["Y", 0.8622, 0.4325, 0.5232], ["O", 0.8924, 0.4512, 0.2464], ["O", 0.4605, 0.99, 0.3372], ["Y", 0.6207, 0.0108, 0.5905], ["O", 0.8767, 0.8233, 0.6337], ["Y", 0.1927, 0.0717, 0.447], ["O", 0.2432, 0.4416, 0.2597], ["O", 0.2172, 0.3721, 0.8802], ["O", 0.9381, 0.7975, 0.2918], ["O", 0.8742, 0.0605, 0.8824], ["O", 0.111, 0.5685, 0.5383], ["O", 0.5484, 0.7454, 0.5881], ["O", 0.608, 0.4964, 0.2453], ["O", 0.8215, 0.5182, 0.4487], ["O", 0.2168, 0.048, 0.3402], ["O", 0.3053, 0.3023, 0.4863], ["Y", 0.0982, 0.5494, 0.2735], ["Y", 0.8469, 0.7276, 0.4707], ["Y", 0.4784, 0.5893, 0.7785], ["O", 0.3858, 0.5841, 0.45], ["O", 0.4112, 0.8687, 0.6683], ["Y", 0.1299, 0.8429, 0.8085], ["Y", 0.8939, 0.4166, 0.3923], ["O", 0.463, 0.7422, 0.2963], ["Y", 0.4459, 0.8372, 0.8528], ["Y", 0.1912, 0.4235, 0.4993], ["O", 0.7334, 0.0713, 0.6668], ["O", 0.5285, 0.4226, 0.6267], ["Y", 0.4948, 0.0706, 0.4727], ["Y", 0.768, 0.8669, 0.8317], ["O", 0.8014, 0.5664, 0.7011], ["Y", 0.8027, 0.2234, 0.2838], ["O", 0.64, 0.3185, 0.8289], ["O", 0.0072, 0.354, 0.3277], ["O", 0.1998, 0.7919, 0.2671], ["O", 0.6227, 0.6042, 0.5046], ["Y", 0.8807, 0.8124, 0.7224], ["Y", 0.7612, 0.1934, 0.8546], ["Y", 0.9912, 0.0133, 0.5805], ["O", 0.2079, 0.7446, 0.882], ["O", 0.0345, 0.0953, 0.2769], ["O", 0.1127, 0.8444, 0.7165], ["Y", 0.6588, 0.3261, 0.6657], ["O", 0.9863, 0.2923, 0.8117], ["O", 0.3146, 0.6296, 0.8062], ["O", 0.4689, 0.2271, 0.4238], ["O", 0.8953, 0.7387, 0.8109], ["O", 0.6406, 0.5781, 0.3528], ["O", 0.9473, 0.0197, 0.7698], ["O", 0.0138, 0.6034, 0.3456], ["O", 0.0332, 0.1258, 0.4088], ["Y", 0.2468, 0.6883, 0.7303], ["Y", 0.4579, 0.1948, 0.3373], ["Y", 0.4754, 0.5478, 0.2961], ["O", 0.0138, 0.2191, 0.5466], ["O", 0.3719, 0.5877, 0.699], ["O", 0.8992, 0.4364, 0.8782], ["H", 0.4242, 0.1536, 0.2147], ["H", 0.2264, 0.3929, 0.2255], ["H", 0.6427, 0.1135, 0.1904], ["H", 0.6137, 0.4802, 0.2071], ["H", 0.509, 0.0837, 0.92], ["H", 0.2908, 0.3994, 0.9066], ["H", 0.8544, 0.4686, 0.9033], ["H", 0.1838, 0.7589, 0.9181]]}, "structure_after_r2scan": {"lattice_angstrom": [[10.97, 0.0, 0.0], [-5.485, 9.5, 0.0], [0.0, 0.0, 24.601]], "sites_fractional": [["W", 0.2234, 0.69, 0.0615], ["S", 0.8908, 0.3551, 0.9968], ["S", 0.8896, 0.354, 0.1243], ["W", 0.3898, 0.0233, 0.0608], ["S", 0.0556, 0.6888, 0.9981], ["S", 0.0553, 0.6886, 0.1251], ["W", 0.2229, 0.1902, 0.0601], ["S", 0.8904, 0.8561, 0.9959], ["S", 0.8901, 0.8575, 0.1246], ["W", 0.3901, 0.5239, 0.0606], ["S", 0.0568, 0.1896, 0.9958], ["S", 0.0564, 0.1892, 0.1241], ["W", 0.5583, 0.8566, 0.0605], ["S", 0.2233, 0.5249, 0.997], ["S", 0.2228, 0.5228, 0.1247], ["W", 0.5568, 0.3581, 0.0602], ["S", 0.2228, 0.0223, 0.9967], ["S", 0.2217, 0.0231, 0.1244], ["W", 0.7245, 0.6906, 0.0605], ["S", 0.3899, 0.3576, 0.9963], ["S", 0.3893, 0.3567, 0.1242], ["W", 0.8911, 0.0229, 0.0594], ["S", 0.5574, 0.6897, 0.9967], ["S", 0.5574, 0.6898, 0.1247], ["W", 0.7242, 0.1884, 0.06], ["S", 0.3903, 0.8562, 0.9974], ["S", 0.3919, 0.8575, 0.125], ["W", 0.8898, 0.5212, 0.0609], ["S", 0.5567, 0.191, 0.9972], ["S", 0.5575, 0.1918, 0.1232], ["W", 0.0554, 0.8558, 0.0608], ["S", 0.7245, 0.5238, 0.9965], ["S", 0.7248, 0.5239, 0.1239], ["W", 0.057, 0.3558, 0.0604], ["S", 0.7242, 0.0221, 0.9954], ["S", 0.7264, 0.0225, 0.1233], ["Y", 0.54, 0.993, 0.7303], ["O", 0.8307, 0.3875, 0.6159], ["O", 0.718, 0.3136, 0.3321], ["Y", 0.0176, 0.358, 0.6176], ["Y", 0.1603, 0.8279, 0.3584], ["Y", 0.2931, 0.3586, 0.674], ["Y", 0.8344, 0.0992, 0.4763], ["O", 0.7571, 0.9428, 0.5418], ["Y", 0.1841, 0.8008, 0.5207], ["Y", 0.4091, 0.2017, 0.797], ["O", 0.0624, 0.2695, 0.6863], ["Y", 0.0604, 0.1413, 0.8448], ["O", 0.2061, 0.1317, 0.625], ["O", 0.657, 0.7426, 0.7521], ["O", 0.2042, 0.0559, 0.8325], ["O", 0.5997, 0.9603, 0.4473], ["Y", 0.6549, 0.6222, 0.5985], ["O", 0.9553, 0.3375, 0.4607], ["Y", 0.8683, 0.8855, 0.3548], ["O", 0.4944, 0.1373, 0.6096], ["O", 0.2623, 0.8879, 0.4362], ["Y", 0.4662, 0.4362, 0.4408], ["O", 0.6461, 0.9933, 0.8081], ["O", 0.7451, 0.2724, 0.7521], ["Y", 0.8099, 0.5101, 0.784], ["O", 0.0163, 0.9078, 0.5124], ["O", 0.5399, 0.7132, 0.8599], ["Y", 0.1451, 0.2455, 0.3416], ["O", 0.3647, 0.3499, 0.7591], ["Y", 0.093, 0.4881, 0.8501], ["O", 0.6418, 0.0885, 0.2275], ["O", 0.3049, 0.0471, 0.5197], ["Y", 0.2745, 0.981, 0.6599], ["O", 0.69, 0.1747, 0.5201], ["O", 0.1079, 0.5663, 0.6584], ["O", 0.0371, 0.5893, 0.7848], ["Y", 0.1389, 0.9933, 0.2559], ["O", 0.8433, 0.6114, 0.5565], ["O", 0.7589, 0.0142, 0.3285], ["O", 0.4531, 0.1352, 0.7202], ["O", 0.3836, 0.1039, 0.2469], ["O", 0.2463, 0.4379, 0.592], ["O", 0.5017, 0.0603, 0.8797], ["O", 0.339, 0.8749, 0.7818], ["O", 0.7176, 0.8102, 0.4251], ["Y", 0.5465, 0.759, 0.4984], ["Y", 0.8244, 0.5751, 0.2903], ["Y", 0.3191, 0.6685, 0.6102], ["O", 0.3898, 0.375, 0.3519], ["O", 0.406, 0.8472, 0.5379], ["Y", 0.9594, 0.6382, 0.635], ["Y", 0.8827, 0.1709, 0.737], ["Y", 0.5722, 0.8717, 0.369], ["Y", 0.4328, 0.9079, 0.2597], ["O", 0.1538, 0.8156, 0.604], ["O", 0.9943, 0.831, 0.4069], ["Y", 0.3722, 0.2335, 0.5663], ["Y", 0.845, 0.4169, 0.5239], ["O", 0.9191, 0.4486, 0.2446], ["O", 0.4573, 0.9874, 0.3404], ["Y", 0.6045, 0.0072, 0.591], ["O", 0.8579, 0.811, 0.6335], ["Y", 0.1656, 0.0463, 0.4493], ["O", 0.2547, 0.4398, 0.2594], ["O", 0.194, 0.3603, 0.8839], ["O", 0.9637, 0.8084, 0.2886], ["O", 0.8981, 0.9983, 0.8924], ["O", 0.0929, 0.5531, 0.5408], ["O", 0.5323, 0.7234, 0.5893], ["O", 0.6046, 0.4646, 0.2464], ["O", 0.8158, 0.5105, 0.4489], ["O", 0.2194, 0.059, 0.3411], ["O", 0.2854, 0.2842, 0.4876], ["Y", 0.1215, 0.5494, 0.2783], ["Y", 0.8329, 0.7121, 0.4733], ["Y", 0.4579, 0.5754, 0.7795], ["O", 0.3653, 0.5673, 0.4551], ["O", 0.3929, 0.8544, 0.6684], ["Y", 0.1154, 0.8341, 0.8083], ["Y", 0.894, 0.4159, 0.3922], ["O", 0.4476, 0.7303, 0.2974], ["Y", 0.4272, 0.8283, 0.8529], ["Y", 0.1705, 0.408, 0.5025], ["O", 0.7155, 0.077, 0.6696], ["O", 0.5086, 0.4031, 0.6294], ["Y", 0.4801, 0.0581, 0.4719], ["Y", 0.7517, 0.8533, 0.8332], ["O", 0.7812, 0.5559, 0.6992], ["Y", 0.8223, 0.2169, 0.2846], ["O", 0.6154, 0.3467, 0.8286], ["O", 0.0179, 0.3505, 0.3326], ["O", 0.2105, 0.7904, 0.2669], ["O", 0.6065, 0.5863, 0.5067], ["Y", 0.8654, 0.8105, 0.7215], ["Y", 0.7198, 0.2145, 0.8411], ["Y", 0.9724, 0.9994, 0.5814], ["O", 0.1918, 0.7349, 0.8816], ["O", 0.0596, 0.1291, 0.2688], ["O", 0.093, 0.8343, 0.7173], ["Y", 0.6396, 0.309, 0.6676], ["O", 0.952, 0.2684, 0.8205], ["O", 0.2926, 0.6131, 0.8083], ["O", 0.4764, 0.2286, 0.4257], ["O", 0.8803, 0.7327, 0.8093], ["O", 0.6904, 0.6455, 0.3328], ["O", 0.9256, 0.0103, 0.7709], ["O", 0.0147, 0.6021, 0.3439], ["O", 0.0145, 0.1058, 0.4094], ["Y", 0.226, 0.6707, 0.7313], ["Y", 0.4708, 0.2011, 0.3396], ["Y", 0.4863, 0.5491, 0.2936], ["O", 0.9951, 0.2057, 0.5487], ["O", 0.3543, 0.575, 0.7], ["O", 0.873, 0.4358, 0.8779], ["H", 0.4313, 0.1702, 0.2181], ["H", 0.2033, 0.3498, 0.2411], ["H", 0.633, 0.1498, 0.2018], ["H", 0.5981, 0.428, 0.2105], ["H", 0.4535, 0.0869, 0.9056], ["H", 0.2899, 0.4094, 0.8965], ["H", 0.8264, 0.4752, 0.8985], ["H", 0.1635, 0.7525, 0.9165]]}, "definitions": "The barrier for holes is the channel's valence edge less the insulator's, and that for electrons is the insulator's conduction edge less the channel's. By our own rule, the glass's valence edge passes over one filled level for every 20 anions, which in oxides usually puts it 0.2 to 0.7 eV under the highest, and with nitrogen can put it further. Its conduction edge passes over up to as many empty levels that are spread over fewer than ten atoms.", "notes_on_the_results": {"caveats": ["Half or more of this design's stacks partly crystallised, so its mean barriers aren't those of a wholly amorphous insulator."], "why_null": "The main method's barriers for holes are left null, as their mean misses the measurements on this pair by over 1 eV. So are any other method's that miss by as much, and any estimate that is made from them. Those for electrons share the same line-up and weren't compared, so they're doubtful too."}, "run_times": ["r²SCAN and HSE06 on the channel in our DFT code, 2 runs (3 to 12 atoms): 22 to 28 s each on 16 vCPUs (AMD EPYC, Intel Xeon).", "melt, quench and vibrations of the glass with PET-MAD, 6 runs (100 atoms): 794 to 1,457 s each on 4 vCPUs (AMD EPYC, Intel Xeon).", "r²SCAN relaxation of the glass in our DFT code, 6 runs (100 atoms): 71 to 793 s each on 16 vCPUs (AMD EPYC, Intel Xeon).", "levels of the glass in our DFT code, once with HSE06 and twice with dielectric-dependent PBE0, 6 runs (100 atoms): 268 to 374 s each on 16 vCPUs (AMD EPYC, Intel Xeon).", "melt and quench of the film with PET-MAD, 16 runs (122 atoms): 1,244 to 1,571 s each on 4 vCPUs (AMD EPYC).", "relaxation of the sheet on the film with PET-MAD and D3, 16 runs (158 atoms): 348 to 735 s each on 4 vCPUs (AMD EPYC).", "r²SCAN+rVV10 relaxation of the stack in our DFT code, 16 runs (158 atoms): 58 to 243 s each on 16 vCPUs (AMD EPYC, Intel Xeon)."]}